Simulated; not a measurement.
{"formula": "CaAlF5", "space_group": "Immm", "property": "relaxed structure and formation energy", "method": {"name": "r²SCAN", "program": "dft", "known_error": "On oxides and halides in our tests, it missed measured formation enthalpies by 0.07 eV per atom and volumes by 1% on average. Its competing phases and elements may have used any of our builds. Put on one zero, their energies agreed within 0.13 meV per atom in nine of ten, but about one magnetic run in fifty ended in another state."}, "notes": ["A learned potential took the relaxation's first steps, and DFT finished it. No distortion of lower symmetry was looked for, except any that an order of spins or orbitals brings, so the crystal may be unstable against one.", "The hull is built from a list of measured and predicted phases of these elements, in the same method. Most of those were relaxed by a learned potential and then loosely by DFT, which in a few left the potential's cell as it was.", "A label such as F1 counts that element's sites, in the structure's order.", "The formation energy is relative to fcc Ca, fcc Al and F₂ molecules.", "The gap of a halide in r²SCAN is typically 25 to 35% too narrow, by our tests."], "values": {"formation_energy_eV_per_atom": -4.015, "energy_above_hull_meV_per_atom": 16, "cohesive_energy_eV_per_atom": 5.45, "band_gap_eV": 8.01, "gap_is_direct": false, "least_direct_gap_eV": 8.06, "density_g_per_cm3": 2.88, "volume_Å3_per_atom": 13.33, "magnetic_order": "none", "dimensions_of_bonding": 3, "is_polar": false, "nearest_neighbours_Å": {"Al–F": 1.76, "Ca–F": 2.19}, "neighbours": {"Ca": "6 F (2 at 2.19 and 4 at 2.30 Å) [CaF₆ octahedron, angles 74 to 106°]", "Al": "6 F (2 at 1.76, 2 at 1.82 and 2 at 1.84 Å) [AlF₆ octahedron]", "F1": "2 Al at 1.84 Å (180° apart)", "F2": "1 Al at 1.82 Å and 2 Ca at 2.30 Å", "F3": "1 Al at 1.76 Å and 1 Ca at 2.19 Å"}, "shortest_distances_of_other_pairs_Å": {"Ca–Ca": 3.68, "Al–Al": 3.68, "Ca–Al": 3.69}, "lowest_mixture_of_other_formulas": [{"formula": "AlF3", "space_group": "R-3c", "share_of_atoms": 0.571, "formation_energy_eV_per_atom": -3.87, "structure_is_from": "the Materials Project"}, {"formula": "CaF2", "space_group": "Fm-3m", "share_of_atoms": 0.429, "formation_energy_eV_per_atom": -4.245, "structure_is_from": "the Materials Project"}], "energy_above_that_mixture_meV_per_atom": 16}, "measured": ["Measured on CaAlF5 (C2/c): volume 13.09 Å³/atom (diffraction)."], "structure": {"cell": {"a": 3.684, "b": 6.4, "c": 7.917}, "sites": [["Ca", "2a", 0, 0, 0], ["Al", "2c", 0.5, 0.5, 0], ["F", "2d", 0.5, 0, 0.5], ["F", "4h", 0, 0.2843, 0.5], ["F", "4i", 0, 0, 0.2771]], "relaxed_in": "r²SCAN", "before_relaxation": {"source": "a calculated one from the Alexandria database", "space_group": "Immm", "cell": {"a": 3.726, "b": 6.509, "c": 7.99}, "sites": [["Ca", "2a", 0, 0, 0], ["Al", "2c", 0.5, 0.5, 0], ["F", "2d", 0.5, 0, 0.5], ["F", "4h", 0, 0.2838, 0.5], ["F", "4i", 0, 0, 0.2769]]}}, "notes_on_the_results": {"notes": ["Through its 6 F, Ca shares edges with 2 Ca, and corners with 6 Al. Through its 6 F, Al shares corners with 6 Ca and 2 Al (Al–F–Al 180°).", "Another structure of this formula, a measured one (COD 1000300) in space group C2/c, lies 11 meV per atom below the crystal. That structure has a formation energy of −4.025 eV per atom and 13.1 Å³ per atom, and is listed with 14 atoms in its primitive cell. On its own mesh of k-points, that structure's gap is 8.2 eV in r²SCAN.", "No moments survive from a start with parallel spins.", "The band gap is indirect, from the zone-boundary point k = (0.5, 0.5, 0) to Γ. The least direct gap lies at Γ. Here k is in the reciprocal axes of the conventional cell."]}, "run_times": {"relaxation_and_ground_state": ["The learned potential PET-MAD, first guess at the structure, which DFT may not use (7 atoms): 14 s on 4 vCPUs (AMD EPYC).", "r²SCAN single point, 2 runs (7 atoms): 7 s (96 k-points, spin-polarised) and 8 s (432 k-points) on 4 vCPUs (AMD EPYC).", "r²SCAN relaxation (7 atoms, 96 k-points, 5 steps): 8 s on 4 vCPUs (AMD EPYC).", "r²SCAN single point with band energies, 2 runs (7 atoms, 96 k-points): 6 s (bands at 9 k-points) and 9 s (bands at 123 k-points) on 4 vCPUs (AMD EPYC).", "Together these used 3.5 vCPU-minutes."]}}